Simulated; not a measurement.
{"formula": "RbZn2(BO3)Br2", "space_group": "R32", "property": "effective masses", "method": {"name": "r²SCAN without spin–orbit coupling or phonons, as the bare bands' conductivity masses, averaged over each edge's carriers at 300 K", "program": "The DFT code and BoltzTraP2 26.3.1", "known_error": "In our tests against HSE06 with spin–orbit coupling, r²SCAN's mean masses were 8% off for the electrons of 12 semiconductors and 13% off for the holes of nine, which were mostly too light."}, "notes": ["A carrier's mass is the harmonic mean over directions.", "The distance to the next band is the least at one k-point, among the states within 0.1 eV of the edge.", "Values are capped at 50 mₑ. A heavier mass is only rough, and the interpolation's noise can make it far too light.", "Coordinates of k are in the reciprocal axes of the conventional cell.", "The remaining notes are on the crystal's structure and ground state.", "The gap in r²SCAN is typically 20 to 30% too narrow, by our tests."], "caution": "Some of these results are doubtful; see the notes after them.", "values": {"electron_mass_mₑ": 0.45, "electron_masses_by_direction_mₑ": {"in the ab plane": 0.46, "along c": 0.43}, "electron_density_of_states_mass_mₑ": 0.44, "effective_density_of_conduction_states_at_300_K_per_cm3": 7.4e+18, "conduction_bottom_at": "Γ", "distance_to_the_next_conduction_band_eV": 2.29, "hole_mass_mₑ": 2.5, "hole_masses_by_direction_mₑ": {"in the ab plane": 1.7, "along c": "over 50"}, "hole_density_of_states_mass_mₑ": 5.8, "effective_density_of_valence_states_at_300_K_per_cm3": 3.5e+20, "valence_top_at": "near k = (0.33, 0.33, 0)", "distance_to_the_next_valence_band_eV": 0.22}, "structure": {"cell": {"a": 4.986, "c": 29.466}, "sites": [["Rb", "3a", 0, 0, 0], ["Zn", "6c", 0, 0, 0.1902], ["B", "3b", 0, 0, 0.5], ["O", "9e", 0.2759, 0, 0.5], ["Br", "6c", 0, 0, 0.2717]], "relaxed_in": "r²SCAN", "starting_structure": "a calculated one from the Open Quantum Materials Database"}, "ground_state": {"method": "r²SCAN", "program": "dft", "energy_above_hull_meV_per_atom": 0, "magnetic_order": "none"}, "notes_on_the_results": {"notes": ["Holes, whose edge lies at a point near k = (0.33, 0.33, 0): 1.66 mₑ in the ab plane and 720 along c, with a harmonic mean of 2.48. Their density-of-states mass, with all bands and valleys, is 5.76 mₑ. At the edge's own wavevector, the next band lies 0.33 eV lower. Among the states within 0.1 eV of the edge, that vertical distance falls to about 0.22 eV.", "HSE06 puts the valence top at Γ, so the holes' masses may differ from these."]}, "run_times": {"this_property": ["r²SCAN single point with band energies, 3 runs (9 atoms, 49 k-points): from 6 s (bands at 1 k-point) to 20 s (bands at 109 k-points) on 4 vCPUs (AMD EPYC), summing to 37 s.", "r²SCAN single point with band energies, 3 runs (9 atoms, 49 k-points): from 11 s to 14 s (both of those: bands at 320 k-points) on 16 vCPUs (AMD EPYC), summing to 37 s.", "BoltzTraP2, band interpolation and Boltzmann transport (9 atoms, 5 bands, 299 irreducible k-points): 5 s on 4 vCPUs (AMD EPYC).", "Together these used 13 vCPU-minutes."]}}